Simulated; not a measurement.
{"formula": "ThOS", "space_group": "P4/nmm", "property": "the gap and the moments in a hybrid functional", "method": {"name": "a hybrid functional, starting from the crystal as relaxed in r²SCAN", "program": "dft", "settings": {"hybrid": "r2SCAN0"}, "run_in": "r²SCAN0", "as_run": ["The DFT code calculated the crystal as relaxed in r²SCAN, with no atom moved, in r²SCAN0, which has 25% exact exchange at every range, with the rest of exchange and correlation from r²SCAN."], "in_general": "Bands and any moments are made self-consistent in the hybrid from the ground state's magnetic order, with atoms held and without spin–orbit coupling. The less a crystal screens, the more exact exchange it needs. In our tests against 125 nonmagnetic solids' measured gaps, HSE06 was mostly nearer where PBE0 gave under 5 eV, which averaged 0.5 too wide. PBE0 was nearer above. Beyond 6.5 eV both fell short. The DFT code gives the levels and the moments, and our own scripts find the band edges among them."}, "notes": ["The DFT code calculated the crystal as relaxed in r²SCAN, with no atom moved, in r²SCAN0, which has 25% exact exchange at every range, with the rest of exchange and correlation from r²SCAN."], "structure": {"origin_choice": 2, "cell": {"a": 3.977, "c": 6.772}, "sites": [["Th", "2c", 0.25, 0.25, 0.1995], ["O", "2a", 0.75, 0.25, 0], ["S", "2c", 0.25, 0.25, 0.6393]], "relaxed_in": "r²SCAN", "starting_structure": "a measured one from the Crystallography Open Database"}, "values": {"band_gap_by_r²SCAN0_in_eV": 3.03}, "notes_on_the_results": {"notes": ["Band gap (r²SCAN0): 3.03 eV, direct, at Γ. r²SCAN's own gap is 1.53 eV, and direct."]}, "run_times": {"this_calculation": ["r²SCAN0 single point (6 atoms, 108 k-points): 6 s on 16 vCPUs (AMD EPYC)."]}}